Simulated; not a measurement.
{"formula": "Hf3Zr3In2", "space_group": "Pmmm", "property": "relaxed structure and formation energy", "method": {"name": "r²SCAN", "program": "dft", "known_error": "On alloys and other crystals with few anions or none in our tests, it missed measured formation enthalpies by 0.05 eV per atom and volumes by 1.5% on average. Its competing phases and elements may have used any of our builds. Put on one zero, their energies agreed within 0.13 meV per atom in nine of ten, but about one magnetic run in fifty ended in another state."}, "notes": ["A learned potential took the relaxation's first steps, and DFT finished it. No distortion of lower symmetry was looked for, except any that an order of spins or orbitals brings, so the crystal may be unstable against one.", "The values with spin–orbit coupling rest on a further run, with no atom moved. All the others leave it out.", "The hull is built from a list of measured and predicted phases of these elements, in the same method. Most of those were relaxed by a learned potential and then loosely by DFT, which in a few left the potential's cell as it was.", "In our tests the cohesive energies of 22 transition metals missed by 0.4 eV per atom on average, and a compound carries its elements' errors in proportion.", "The states at the Fermi level are averaged over about 0.1 eV.", "A label such as Hf1 counts that element's sites, in the structure's order.", "The formation energy is relative to hcp Hf, ω-Zr (lower in r²SCAN than its usual form) and tetragonal In.", "Our list of phases has no other structure of this formula, so none was compared."], "values": {"formation_energy_eV_per_atom": -0.237, "energy_above_hull_meV_per_atom": 6, "cohesive_energy_eV_per_atom": 5.36, "band_gap_eV": 0.0, "states_at_fermi_level_per_eV_per_atom": 0.75, "unenhanced_sommerfeld_coefficient_mJ_per_K2_per_mol_of_atoms": 1.76, "density_g_per_cm3": 9.85, "volume_Å3_per_atom": 21.9, "magnetic_order": "none", "formation_energy_with_spin_orbit_eV_per_atom": -0.238, "band_gap_with_spin_orbit_eV": 0.0, "states_at_fermi_level_with_spin_orbit_per_eV_per_atom": 0.77, "dimensions_of_bonding": 3, "is_polar": false, "nearest_neighbours_Å": {"Hf–In": 3.13, "Hf–Zr": 3.13}, "neighbours": {"Hf1": "4 Zr at 3.13 Å, 4 Hf at 3.14 Å and 4 In at 3.14 Å [cuboctahedron]", "Hf2": "8 Zr (4 at 3.14 and 4 at 3.15 Å) and 4 In at 3.15 Å [cuboctahedron]", "Hf3": "4 In at 3.13 Å, 4 Zr at 3.13 Å and 4 Hf at 3.14 Å [cuboctahedron]", "Zr1": "4 Hf at 3.14 Å, 4 In at 3.15 Å and 4 Zr at 3.15 Å [cuboctahedron]", "Zr2": "6 Hf (4 at 3.13 and 2 at 3.15 Å), 4 In at 3.14 Å and 2 Zr at 3.15 Å [cuboctahedron]", "In": "6 Hf (2 at 3.13, 2 at 3.14 and 2 at 3.15 Å) and 6 Zr (4 at 3.14 and 2 at 3.15 Å) [cuboctahedron]"}, "lowest_mixture_of_other_formulas": [{"formula": "Zr5In3", "space_group": "I4/mcm", "share_of_atoms": 0.6, "formation_energy_eV_per_atom": -0.375, "structure_is_by_analogy": true}, {"formula": "Hf", "share_of_atoms": 0.3}, {"formula": "Hf3In", "space_group": "I4/mmm", "share_of_atoms": 0.1, "formation_energy_eV_per_atom": -0.185, "structure_is_by_analogy": true}], "energy_above_that_mixture_meV_per_atom": 6}, "structure": {"cell": {"a": 4.43, "b": 4.442, "c": 8.904}, "sites": [["Hf", "1a", 0, 0, 0], ["Hf", "1c", 0, 0, 0.5], ["Hf", "1f", 0.5, 0.5, 0], ["Zr", "1h", 0.5, 0.5, 0.5], ["Zr", "2s", 0.5, 0, 0.2484], ["In", "2r", 0, 0.5, 0.249]], "relaxed_in": "r²SCAN", "before_relaxation": {"source": "a calculated one from the Alexandria database", "space_group": "Pmmm", "cell": {"a": 4.435, "b": 4.451, "c": 8.931}, "sites": [["Hf", "1a", 0, 0, 0], ["Hf", "1c", 0, 0, 0.5], ["Hf", "1f", 0.5, 0.5, 0], ["Zr", "1h", 0.5, 0.5, 0.5], ["Zr", "2s", 0.5, 0, 0.2483], ["In", "2r", 0, 0.5, 0.2492]]}}, "notes_on_the_results": {"notes": ["The relaxed crystal is itself among the listed phases, one from Alexandria.", "No lower state came from starting with parallel or opposed spins."]}, "run_times": {"relaxation_and_ground_state": ["The learned potential PET-MAD, first guess at the structure, which DFT may not use (8 atoms): 9 s on 4 vCPUs (Intel Xeon).", "r²SCAN single point, 20 runs (8 atoms): from 11 s (196 k-points, light settings) to 31 s (180 k-points, spin-polarised, light settings) on 4 vCPUs, summing to 7.1 min.", "r²SCAN single point, 4 runs (16 atoms, spin-polarised, light settings): from 16 s (112 k-points) to 24 s (98 k-points) on 16 vCPUs (AMD EPYC), summing to 80 s.", "r²SCAN relaxation (8 atoms, 216 k-points, 4 steps): 10 s on 16 vCPUs (AMD EPYC).", "r²SCAN single point with band energies (8 atoms, 280 k-points, bands at 212 k-points): 9 s on 16 vCPUs (AMD EPYC).", "r²SCAN single point with density of states (8 atoms, 120 k-points, 960-point k-mesh for the density of states): 11 s on 16 vCPUs (AMD EPYC).", "r²SCAN+SOC single point with density of states (8 atoms, 120 k-points, 960-point k-mesh for the density of states): 26 s on 16 vCPUs (AMD EPYC).", "Together these used 65 vCPU-minutes."]}}